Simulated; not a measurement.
{"material": "amorphous SiZrO₄ on Si", "family": "amorphous insulators on silicon, germanium and other cubic channels", "design": {"channel": "Si", "host": "Si", "guest": "Zr", "share": 0.5, "nitrogen": 0}, "what": "one cell of amorphous SiZrO₄", "formula": "Zr18O72Si18", "method": "Quenched from the melt with the learned potential PET-MAD, which also gave the vibrations, and relaxed with its cell in r²SCAN (our DFT code). The gap with vibrations is from one snapshot, so its difference from the gap at rest is noisy. A gap is at Γ. It passes over one filled level for every 20 anions, and up to as many empty ones that are spread over fewer than ten atoms. The optical permittivity is from r²SCAN in VASP.", "check_against_measurements": {"summary": "This method failed its check, against internal photoemission from one group on 12 channels and photoemission from seven groups on silicon. Between channels, a change in the insulator's conduction edge over the channel's valence edge was 0.68 eV off (root mean square), where 0.5 was allowed and predicting no change gives 0.70. A change of insulator was 0.69 eV off for electrons, against 0.64, and 0.87 for holes, against 0.92. Without silica, both were about twice as far off as predicting no change. Against internal photoemission, the conduction edges of insulators other than silica lay 0.5 eV too low on silicon, on average, and 0.5 eV too high on germanium. Barriers for holes were 0.7 eV too high on average, and Al₂O₃'s and HfO₂'s on silicon 0.9 to 2.3 eV too high. Nine of the alloy channels weren't compared, SiGe among them. The channel's gap, which the barrier for electrons subtracts, is unchecked, as are the density, the permittivity and the bonds.", "properties": {}}, "caveats": ["By our own rule, a cell is partly crystallised if its cations' strongest Bragg peak is over half a perfect crystal's. Glassy ones have 0.15 to 0.4 of it, and some lie between.", "The hybrid's gaps of these glasses can miss those of real films by about 2 eV either way. Silica's is 9.9 eV against a measured 8.9 (Afanas'ev and Stesmans, 2000)."], "quench_ps": 13.8, "partly_crystallised": false, "density_g_cm3": 3.201, "optical_permittivity_zz": 2.848, "gap_ev": {"r2scan": 4.648, "hse06": 5.776, "dielectric_dependent_pbe0": 7.546, "dielectric_dependent_pbe0_with_vibrations": 7.42}, "cations": {"Si": {"anions_around": 4.0, "median_bond_angstrom": 1.622}, "Zr": {"anions_around": 5.611, "median_bond_angstrom": 2.083}}, "largest_force_left_ev_angstrom": 0.029, "structure_from_learned_potential": {"lattice_angstrom": [[11.956, 0.0, 0.0], [0.0, 11.956, 0.0], [0.0, 0.0, 11.956]], "sites_fractional": [["O", 0.9227, 0.4114, 0.2987], ["O", 0.6936, 0.9652, 0.2025], ["Si", 0.8261, 0.1162, 0.9398], ["O", 0.2535, 0.1714, 0.1218], ["O", 0.3901, 0.1575, 0.721], ["O", 0.6403, 0.6394, 0.9573], ["O", 0.2671, 0.9031, 0.0655], ["O", 0.9213, 0.0772, 0.0374], ["O", 0.8492, 0.1445, 0.2793], ["Zr", 0.6837, 0.3602, 0.7138], ["O", 0.5911, 0.0978, 0.3794], ["Zr", 0.8805, 0.8711, 0.8207], ["O", 0.8456, 0.8568, 0.9984], ["O", 0.1015, 0.1441, 0.3153], ["O", 0.8881, 0.0553, 0.5903], ["O", 0.8564, 0.7166, 0.5365], ["O", 0.0403, 0.5219, 0.1527], ["O", 0.9702, 0.238, 0.7024], ["Zr", 0.785, 0.3815, 0.9851], ["O", 0.8043, 0.8998, 0.4173], ["O", 0.0665, 0.6882, 0.5322], ["O", 0.4128, 0.3177, 0.0192], ["Zr", 0.186, 0.5292, 0.8332], ["Si", 0.0928, 0.6142, 0.0698], ["Zr", 0.3411, 0.0144, 0.172], ["Si", 0.2716, 0.1299, 0.7795], ["O", 0.7581, 0.2241, 0.6647], ["O", 0.8504, 0.244, 0.9083], ["Zr", 0.7382, 0.0406, 0.338], ["O", 0.6212, 0.7928, 0.0875], ["Zr", 0.9934, 0.894, 0.0575], ["Zr", 0.1622, 0.8605, 0.7651], ["Zr", 0.5804, 0.2258, 0.998], ["Si", 0.4886, 0.1877, 0.3833], ["Si", 0.0934, 0.2939, 0.7038], ["O", 0.175, 0.1858, 0.7044], ["O", 0.1216, 0.3779, 0.8042], ["O", 0.9516, 0.6038, 0.7071], ["O", 0.9063, 0.3253, 0.1002], ["Si", 0.7387, 0.7304, 0.6211], ["O", 0.6692, 0.3168, 0.0919], ["O", 0.6418, 0.6914, 0.5335], ["Zr", 0.3108, 0.7582, 0.0002], ["Si", 0.6414, 0.5524, 0.486], ["O", 0.461, 0.7926, 0.9262], ["O", 0.2193, 0.7349, 0.8605], ["O", 0.8205, 0.7274, 0.2054], ["Si", 0.8411, 0.592, 0.789], ["Si", 0.5407, 0.7159, 0.0028], ["O", 0.547, 0.3077, 0.3535], ["Si", 0.9564, 0.6235, 0.5731], ["O", 0.385, 0.1626, 0.2956], ["O", 0.0011, 0.8643, 0.6896], ["Si", 0.3375, 0.2032, 0.018], ["O", 0.6376, 0.331, 0.8786], ["O", 0.8944, 0.2444, 0.4951], ["O", 0.6109, 0.7926, 0.3078], ["O", 0.2335, 0.9695, 0.293], ["Zr", 0.7843, 0.6882, 0.0419], ["Zr", 0.9741, 0.1633, 0.179], ["O", 0.0352, 0.7368, 0.0895], ["O", 0.0782, 0.3028, 0.189], ["O", 0.2292, 0.7894, 0.6277], ["O", 0.539, 0.3061, 0.6697], ["O", 0.4738, 0.9221, 0.1945], ["O", 0.5209, 0.5143, 0.4369], ["Zr", 0.7565, 0.7318, 0.3509], ["Si", 0.9845, 0.4039, 0.1804], ["O", 0.1451, 0.3746, 0.3874], ["O", 0.0485, 0.9496, 0.4266], ["O", 0.4781, 0.4724, 0.2159], ["O", 0.438, 0.1108, 0.0383], ["O", 0.2009, 0.5678, 0.6648], ["Zr", 0.9835, 0.3716, 0.4453], ["O", 0.2641, 0.6078, 0.4741], ["Si", 0.5964, 0.8702, 0.1983], ["Si", 0.1991, 0.6708, 0.5733], ["O", 0.336, 0.3515, 0.6166], ["Si", 0.4256, 0.2506, 0.6277], ["O", 0.442, 0.6529, 0.074], ["Si", 0.8781, 0.1887, 0.6172], ["O", 0.3212, 0.5121, 0.9177], ["O", 0.438, 0.1866, 0.5091], ["O", 0.8079, 0.4655, 0.8196], ["O", 0.2281, 0.6294, 0.0901], ["Zr", 0.2483, 0.4411, 0.5112], ["O", 0.2612, 0.4043, 0.167], ["O", 0.7258, 0.5718, 0.3823], ["Zr", 0.3707, 0.4863, 0.0826], ["O", 0.0401, 0.8938, 0.8974], ["O", 0.8452, 0.0277, 0.8374], ["O", 0.9304, 0.5114, 0.5106], ["O", 0.8615, 0.6922, 0.8783], ["O", 0.3508, 0.3874, 0.379], ["O", 0.2479, 0.997, 0.7851], ["O", 0.7705, 0.8502, 0.6737], ["Si", 0.4787, 0.4256, 0.3407], ["O", 0.2695, 0.1848, 0.9034], ["O", 0.0283, 0.985, 0.2046], ["Si", 0.108, 0.0071, 0.3185], ["O", 0.735, 0.6388, 0.7176], ["O", 0.6833, 0.4711, 0.5837], ["O", 0.6961, 0.1059, 0.9794], ["Zr", 0.2366, 0.2828, 0.2704], ["O", 0.1032, 0.3642, 0.5866], ["O", 0.825, 0.5326, 0.0494], ["Zr", 0.9313, 0.9103, 0.5374], ["O", 0.0704, 0.5714, 0.9437]]}, "structure_after_r2scan": {"lattice_angstrom": [[12.092, -0.155, -0.11], [-0.155, 11.67, 0.081], [-0.11, 0.081, 12.134]], "sites_fractional": [["O", 0.9295, 0.4106, 0.3004], ["O", 0.6783, 0.9727, 0.213], ["Si", 0.8286, 0.1156, 0.9394], ["O", 0.2556, 0.1704, 0.1235], ["O", 0.387, 0.1596, 0.7214], ["O", 0.6354, 0.6658, 0.941], ["O", 0.2538, 0.9089, 0.0693], ["O", 0.9251, 0.0791, 0.0359], ["O", 0.849, 0.1414, 0.2788], ["Zr", 0.6865, 0.3564, 0.7163], ["O", 0.5873, 0.0974, 0.3875], ["Zr", 0.8877, 0.8731, 0.8168], ["O", 0.8567, 0.8597, 0.9949], ["O", 0.1007, 0.1433, 0.3152], ["O", 0.8838, 0.05, 0.5894], ["O", 0.8607, 0.7115, 0.5373], ["O", 0.0403, 0.528, 0.1541], ["O", 0.9692, 0.234, 0.6983], ["Zr", 0.7836, 0.3803, 0.9872], ["O", 0.8005, 0.8966, 0.4157], ["O", 0.0675, 0.6891, 0.5362], ["O", 0.4182, 0.3195, 0.0258], ["Zr", 0.1853, 0.5306, 0.8337], ["Si", 0.0974, 0.6148, 0.0666], ["Zr", 0.3359, 0.012, 0.1818], ["Si", 0.2741, 0.1308, 0.7852], ["O", 0.7571, 0.2182, 0.6676], ["O", 0.8528, 0.2474, 0.9089], ["Zr", 0.7339, 0.0443, 0.3458], ["O", 0.6175, 0.8029, 0.0871], ["Zr", 0.0058, 0.8996, 0.0516], ["Zr", 0.1631, 0.8611, 0.7632], ["Zr", 0.5826, 0.2153, 0.9986], ["Si", 0.4856, 0.1861, 0.388], ["Si", 0.0931, 0.2894, 0.7023], ["O", 0.172, 0.1794, 0.7131], ["O", 0.1185, 0.3773, 0.7995], ["O", 0.9543, 0.6025, 0.7098], ["O", 0.9027, 0.3279, 0.105], ["Si", 0.7445, 0.7269, 0.6169], ["O", 0.6702, 0.309, 0.0924], ["O", 0.6479, 0.6886, 0.5298], ["Zr", 0.3084, 0.769, 0.0001], ["Si", 0.645, 0.5479, 0.4849], ["O", 0.4544, 0.8177, 0.9302], ["O", 0.2182, 0.7345, 0.8615], ["O", 0.814, 0.7311, 0.1984], ["Si", 0.8444, 0.5913, 0.7885], ["Si", 0.5374, 0.7337, 0.9952], ["O", 0.5419, 0.3096, 0.3531], ["Si", 0.9595, 0.6196, 0.5768], ["O", 0.3816, 0.1578, 0.3015], ["O", 0.0045, 0.865, 0.6868], ["Si", 0.3408, 0.2028, 0.0234], ["O", 0.6393, 0.3245, 0.8804], ["O", 0.8848, 0.2422, 0.4948], ["O", 0.6074, 0.7805, 0.3032], ["O", 0.2273, 0.9626, 0.2974], ["Zr", 0.7776, 0.699, 0.0354], ["Zr", 0.9712, 0.1617, 0.1801], ["O", 0.0462, 0.7411, 0.083], ["O", 0.0782, 0.3042, 0.1867], ["O", 0.2316, 0.7945, 0.629], ["O", 0.5408, 0.3057, 0.6713], ["O", 0.4626, 0.9106, 0.1969], ["O", 0.5222, 0.5158, 0.4371], ["Zr", 0.7554, 0.7295, 0.3432], ["Si", 0.9859, 0.4057, 0.1824], ["O", 0.1458, 0.3729, 0.3861], ["O", 0.0432, 0.9463, 0.4254], ["O", 0.4756, 0.481, 0.2179], ["O", 0.4369, 0.1072, 0.0463], ["O", 0.2015, 0.5679, 0.6658], ["Zr", 0.986, 0.3654, 0.4457], ["O", 0.2612, 0.6126, 0.4759], ["Si", 0.5875, 0.8683, 0.2013], ["Si", 0.1994, 0.6735, 0.575], ["O", 0.3404, 0.3554, 0.6141], ["Si", 0.4263, 0.2521, 0.6278], ["O", 0.4427, 0.6582, 0.0611], ["Si", 0.8731, 0.1852, 0.6166], ["O", 0.3178, 0.5059, 0.9173], ["O", 0.4366, 0.1867, 0.5117], ["O", 0.8094, 0.4624, 0.8217], ["O", 0.2319, 0.6307, 0.0863], ["Zr", 0.2496, 0.4414, 0.5087], ["O", 0.2627, 0.4052, 0.165], ["O", 0.7279, 0.5663, 0.3825], ["Zr", 0.3722, 0.4878, 0.0804], ["O", 0.045, 0.8994, 0.8909], ["O", 0.8471, 0.0299, 0.8366], ["O", 0.9359, 0.5027, 0.5176], ["O", 0.8622, 0.6948, 0.8748], ["O", 0.3489, 0.3898, 0.3773], ["O", 0.2566, 0.9935, 0.7953], ["O", 0.7798, 0.849, 0.6675], ["Si", 0.476, 0.4295, 0.3402], ["O", 0.2773, 0.1871, 0.9065], ["O", 0.027, 0.9826, 0.2042], ["Si", 0.1044, 0.0028, 0.3188], ["O", 0.7402, 0.6328, 0.7128], ["O", 0.6871, 0.464, 0.5812], ["O", 0.7008, 0.1001, 0.9792], ["Zr", 0.2346, 0.2841, 0.2707], ["O", 0.1087, 0.3543, 0.5827], ["O", 0.813, 0.5391, 0.0433], ["Zr", 0.9297, 0.9051, 0.5365], ["O", 0.0719, 0.5662, 0.9448]]}, "run_times": ["r²SCAN and HSE06 on the channel's crystal in our DFT code (8 atoms): 26 s on 16 vCPUs (Intel Xeon).", "melt, quench and vibrations of the glass with PET-MAD, 6 runs (108 atoms): 3,154 to 3,234 s each on 4 vCPUs (AMD EPYC).", "r²SCAN relaxation of the glass in our DFT code, 6 runs (108 atoms): 109 to 678 s each on 16 vCPUs (AMD EPYC, Intel Xeon).", "levels of the glass in our DFT code, once with HSE06 and twice with dielectric-dependent PBE0, 6 runs (108 atoms): 219 to 726 s each on 16 vCPUs (AMD EPYC, Intel Xeon).", "melt and quench of the insulator on the channel with PET-MAD, 10 runs (224 atoms): 966 to 2,004 s each on 16 vCPUs (AMD EPYC, Intel Xeon).", "r²SCAN relaxation of the stack in our DFT code, 10 runs (224 atoms): 88 to 419 s each on 16 vCPUs (AMD EPYC, Intel Xeon)."]}